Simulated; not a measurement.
{"material": "amorphous Mg₀.₇Zr₀.₃O₁.₃ on GaN", "family": "amorphous insulators on GaN and silicon carbide", "design": {"channel": "GaN", "host": "Mg", "guest": "Zr", "share": 0.3, "nitrogen": 0}, "what": "one cell of amorphous Mg₀.₇Zr₀.₃O₁.₃", "formula": "Mg35Zr15O65", "method": "Quenched from the melt with the learned potential PET-MAD, which also gave the vibrations, and relaxed with its cell in r²SCAN (our DFT code). The gap with vibrations is from one snapshot, so its difference from the gap at rest is noisy. A gap is at Γ. It passes over one filled level for every 20 anions, and up to as many empty ones that are spread over fewer than ten atoms. The optical permittivity is from r²SCAN in VASP.", "check_against_measurements": {"summary": "Barriers for holes were compared with 18 photoemission values from three groups, mostly of simple oxides on GaN. A change of insulator within one group's values was 0.63 eV off, against 1.03 eV for predicting no change, but among the metal oxides alone it was hardly better than predicting no change. Barriers for electrons failed the same check (1.6 eV off, no better than no change), and oxynitrides, the interface's own dipole and the other properties are unchecked.", "properties": {"barrier for holes": {"bar": "missed, with an error in a change of 0.63 eV, where 0.5 was allowed and predicting no change gives 1.03", "least_change_taken_as_resolved": "0.65 eV"}}, "failed": {"barrier for electrons": "an error in a change of 1.63 eV, against a bar of 0.50 and 1.60 for predicting no change"}}, "known_limit": "Against 12 measured cases on GaN and SiC, ten of this method's conduction edges were within about 0.8 eV, as often high as low. MgO's was about 3 eV too low, and that of an oxide of Al and Ti 1.5 eV too high. So a change in the barrier for electrons between insulators was no better than predicting none.", "caveats": ["By our own rule, a cell is partly crystallised if its cations' strongest Bragg peak is over half a perfect crystal's. Glassy ones have 0.15 to 0.4 of it, and some lie between.", "The hybrid's gaps of these glasses can miss those of real films by about 2 eV either way. Silica's is 9.9 eV against a measured 8.9 (Afanas'ev and Stesmans, 2000), and MgO's barriers on GaN are 2.3 eV for holes and 0.1 for electrons, against a measured 1.2 and 2.8 (Supardan and colleagues, 2019)."], "quench_ps": 14.4, "partly_crystallised": false, "density_g_cm3": 3.952, "optical_permittivity_zz": 3.466, "gap_ev": {"r2scan": 4.272, "hse06": 5.266, "dielectric_dependent_pbe0": 6.368, "dielectric_dependent_pbe0_with_vibrations": 6.002}, "cations": {"Mg": {"anions_around": 4.971, "median_bond_angstrom": 2.058}, "Zr": {"anions_around": 6.2, "median_bond_angstrom": 2.124}}, "largest_force_left_ev_angstrom": 0.022, "structure_from_learned_potential": {"lattice_angstrom": [[11.156, 0.0, 0.0], [0.0, 11.156, 0.0], [0.0, 0.0, 11.156]], "sites_fractional": [["O", 0.1723, 0.1941, 0.4264], ["Mg", 0.3118, 0.8003, 0.4909], ["O", 0.6473, 0.2389, 0.4014], ["O", 0.2476, 0.4974, 0.4629], ["Mg", 0.4648, 0.865, 0.9454], ["O", 0.5373, 0.6322, 0.1624], ["Zr", 0.9634, 0.0298, 0.7698], ["Zr", 0.8076, 0.5418, 0.9282], ["Mg", 0.2392, 0.336, 0.5185], ["Zr", 0.585, 0.6717, 0.7465], ["O", 0.8103, 0.923, 0.7929], ["Mg", 0.4812, 0.6086, 0.9838], ["O", 0.601, 0.7422, 0.9064], ["Mg", 0.9953, 0.0076, 0.1049], ["O", 0.0084, 0.7818, 0.3851], ["Zr", 0.1309, 0.8841, 0.2859], ["Mg", 0.6914, 0.0786, 0.7809], ["Mg", 0.9325, 0.7496, 0.783], ["O", 0.6081, 0.3035, 0.1522], ["Zr", 0.9638, 0.4524, 0.1714], ["O", 0.3012, 0.909, 0.1898], ["O", 0.3417, 0.8379, 0.6696], ["Zr", 0.5259, 0.3129, 0.9806], ["O", 0.1192, 0.3739, 0.0995], ["O", 0.3606, 0.7386, 0.0238], ["Mg", 0.8224, 0.9224, 0.2831], ["O", 0.4418, 0.9608, 0.4672], ["O", 0.9729, 0.5573, 0.4935], ["Mg", 0.9462, 0.7215, 0.0896], ["O", 0.986, 0.082, 0.9469], ["O", 0.813, 0.3869, 0.5988], ["Mg", 0.2265, 0.7204, 0.7289], ["O", 0.5601, 0.2467, 0.8128], ["O", 0.3761, 0.0891, 0.6844], ["O", 0.1769, 0.9556, 0.4591], ["O", 0.3264, 0.2985, 0.2192], ["O", 0.984, 0.0099, 0.3008], ["Mg", 0.1606, 0.255, 0.727], ["Zr", 0.115, 0.6003, 0.3803], ["O", 0.1517, 0.1174, 0.1427], ["Zr", 0.6464, 0.4921, 0.1814], ["Mg", 0.0746, 0.4813, 0.8826], ["Mg", 0.4547, 0.257, 0.6461], ["O", 0.3071, 0.57, 0.2215], ["Mg", 0.0978, 0.5351, 0.6346], ["Mg", 0.7724, 0.8934, 0.5913], ["Zr", 0.6744, 0.4131, 0.4769], ["O", 0.5999, 0.7919, 0.6149], ["O", 0.8466, 0.8834, 0.1137], ["O", 0.9771, 0.541, 0.0054], ["O", 0.7433, 0.8392, 0.4106], ["Mg", 0.391, 0.5402, 0.3795], ["O", 0.4488, 0.7069, 0.3939], ["O", 0.9487, 0.5486, 0.7681], ["Mg", 0.9285, 0.3337, 0.7362], ["Mg", 0.2804, 0.4348, 0.1184], ["O", 0.3073, 0.3346, 0.6921], ["O", 0.6201, 0.4816, 0.9911], ["O", 0.9346, 0.9793, 0.5784], ["O", 0.7121, 0.5519, 0.758], ["Mg", 0.0377, 0.8231, 0.5642], ["Mg", 0.6841, 0.369, 0.7418], ["O", 0.0695, 0.3536, 0.6101], ["Mg", 0.087, 0.223, 0.0117], ["Mg", 0.3109, 0.0833, 0.4776], ["O", 0.5794, 0.9039, 0.0736], ["O", 0.4396, 0.5982, 0.7981], ["O", 0.2332, 0.7449, 0.3362], ["O", 0.3089, 0.9654, 0.9067], ["Zr", 0.0306, 0.0864, 0.468], ["O", 0.894, 0.2609, 0.125], ["Zr", 0.4743, 0.268, 0.3133], ["O", 0.0144, 0.6174, 0.2248], ["Mg", 0.6101, 0.7334, 0.447], ["Mg", 0.2317, 0.8652, 0.0246], ["O", 0.1631, 0.6961, 0.5636], ["Zr", 0.7293, 0.8864, 0.9734], ["Zr", 0.384, 0.7334, 0.2121], ["O", 0.0832, 0.8522, 0.7584], ["O", 0.0654, 0.3078, 0.8588], ["Mg", 0.8411, 0.568, 0.6277], ["O", 0.7985, 0.5608, 0.1208], ["Mg", 0.3307, 0.0886, 0.1494], ["Mg", 0.4273, 0.0907, 0.8604], ["O", 0.4481, 0.1549, 0.0231], ["Mg", 0.9597, 0.3785, 0.4722], ["O", 0.1916, 0.5619, 0.7872], ["Mg", 0.1538, 0.2642, 0.2576], ["O", 0.4792, 0.0982, 0.2618], ["O", 0.8054, 0.3636, 0.8785], ["O", 0.6501, 0.0354, 0.5938], ["O", 0.7901, 0.4126, 0.3022], ["Mg", 0.5965, 0.0701, 0.1219], ["O", 0.5504, 0.9691, 0.8209], ["O", 0.9108, 0.2146, 0.4157], ["Mg", 0.5996, 0.0484, 0.407], ["O", 0.08, 0.8474, 0.1078], ["O", 0.3989, 0.2416, 0.4743], ["O", 0.717, 0.0811, 0.9746], ["O", 0.059, 0.4085, 0.3245], ["Zr", 0.4941, 0.9488, 0.6403], ["O", 0.8492, 0.1677, 0.7579], ["O", 0.7188, 0.0622, 0.2617], ["Mg", 0.3328, 0.4655, 0.7987], ["O", 0.3836, 0.4237, 0.9725], ["O", 0.5382, 0.4502, 0.3421], ["Mg", 0.8429, 0.2042, 0.9542], ["O", 0.1151, 0.0937, 0.6816], ["O", 0.565, 0.3925, 0.6115], ["O", 0.8461, 0.7284, 0.9333], ["Mg", 0.8601, 0.6992, 0.4379], ["O", 0.8759, 0.7449, 0.6159], ["Zr", 0.7957, 0.2237, 0.2783], ["Mg", 0.2348, 0.9708, 0.7418], ["O", 0.715, 0.5929, 0.4799]]}, "structure_after_r2scan": {"lattice_angstrom": [[11.114, -0.099, 0.204], [-0.099, 11.21, -0.012], [0.204, -0.012, 10.996]], "sites_fractional": [["O", 0.1732, 0.1867, 0.4108], ["Mg", 0.3146, 0.8127, 0.4949], ["O", 0.6376, 0.2469, 0.4017], ["O", 0.2504, 0.4943, 0.459], ["Mg", 0.4557, 0.8647, 0.9277], ["O", 0.6145, 0.7027, 0.2301], ["Zr", 0.9708, 0.0342, 0.776], ["Zr", 0.8019, 0.5316, 0.9337], ["Mg", 0.2396, 0.3275, 0.512], ["Zr", 0.5898, 0.6644, 0.7236], ["O", 0.8082, 0.9231, 0.8039], ["Mg", 0.4605, 0.6022, 0.9577], ["O", 0.587, 0.7464, 0.8831], ["Mg", 0.0023, 0.9981, 0.1047], ["O", 0.032, 0.7683, 0.415], ["Zr", 0.1346, 0.844, 0.28], ["Mg", 0.6922, 0.0827, 0.7801], ["Mg", 0.9123, 0.773, 0.7999], ["O", 0.6117, 0.3124, 0.1586], ["Zr", 0.9584, 0.4629, 0.1798], ["O", 0.2998, 0.9007, 0.1861], ["O", 0.3429, 0.843, 0.6787], ["Zr", 0.5556, 0.3213, 0.9776], ["O", 0.1276, 0.3991, 0.0861], ["O", 0.3589, 0.7366, 0.0086], ["Mg", 0.8091, 0.9263, 0.275], ["O", 0.4584, 0.9711, 0.4664], ["O", 0.9717, 0.5475, 0.5153], ["Mg", 0.929, 0.7227, 0.0944], ["O", 0.9802, 0.0825, 0.9557], ["O", 0.8052, 0.3781, 0.602], ["Mg", 0.271, 0.6871, 0.7229], ["O", 0.5626, 0.2358, 0.8061], ["O", 0.386, 0.0871, 0.6978], ["O", 0.1979, 0.9432, 0.4303], ["O", 0.3272, 0.3592, 0.2438], ["O", 0.9892, 0.9791, 0.2887], ["Mg", 0.155, 0.2561, 0.7327], ["Zr", 0.1118, 0.5899, 0.3991], ["O", 0.1555, 0.137, 0.1374], ["Zr", 0.6175, 0.5323, 0.1856], ["Mg", 0.0781, 0.4729, 0.9098], ["Mg", 0.4494, 0.25, 0.6407], ["O", 0.426, 0.577, 0.1606], ["Mg", 0.0908, 0.5211, 0.6538], ["Mg", 0.7798, 0.8907, 0.5871], ["Zr", 0.6696, 0.421, 0.4797], ["O", 0.5981, 0.7963, 0.6046], ["O", 0.8352, 0.883, 0.1064], ["O", 0.9741, 0.5613, 0.0166], ["O", 0.7629, 0.8351, 0.4134], ["Mg", 0.3788, 0.5522, 0.3497], ["O", 0.4324, 0.7266, 0.3838], ["O", 0.9377, 0.5105, 0.7833], ["Mg", 0.9278, 0.3303, 0.7322], ["Mg", 0.2978, 0.4506, 0.1009], ["O", 0.3022, 0.3275, 0.6842], ["O", 0.6057, 0.5149, 0.9987], ["O", 0.9493, 0.9789, 0.5785], ["O", 0.7071, 0.5429, 0.7665], ["Mg", 0.0439, 0.8134, 0.5889], ["Mg", 0.679, 0.3596, 0.737], ["O", 0.0661, 0.3424, 0.6064], ["Mg", 0.0707, 0.2335, 0.0219], ["Mg", 0.3273, 0.076, 0.4115], ["O", 0.5458, 0.8933, 0.0852], ["O", 0.4269, 0.6057, 0.7664], ["O", 0.2278, 0.6861, 0.2794], ["O", 0.3094, 0.9776, 0.9287], ["Zr", 0.035, 0.0704, 0.4411], ["O", 0.8992, 0.2707, 0.1228], ["Zr", 0.4712, 0.2796, 0.3052], ["O", 0.9623, 0.6265, 0.2573], ["Mg", 0.6123, 0.7378, 0.4219], ["Mg", 0.2282, 0.8471, 0.0193], ["O", 0.1771, 0.6905, 0.5736], ["Zr", 0.714, 0.8843, 0.9714], ["Zr", 0.4314, 0.765, 0.1927], ["O", 0.0671, 0.8639, 0.7749], ["O", 0.0486, 0.3055, 0.8645], ["Mg", 0.8406, 0.5622, 0.6397], ["O", 0.787, 0.5164, 0.1247], ["Mg", 0.3193, 0.0738, 0.1134], ["Mg", 0.4392, 0.1033, 0.8648], ["O", 0.4567, 0.1709, 0.0255], ["Mg", 0.9493, 0.367, 0.4693], ["O", 0.1922, 0.5468, 0.7961], ["Mg", 0.1645, 0.2795, 0.2528], ["O", 0.437, 0.1099, 0.2547], ["O", 0.7462, 0.3484, 0.9101], ["O", 0.6622, 0.037, 0.5985], ["O", 0.813, 0.4049, 0.3351], ["Mg", 0.5793, 0.069, 0.1286], ["O", 0.5544, 0.9728, 0.8261], ["O", 0.9121, 0.1944, 0.3972], ["Mg", 0.6118, 0.0685, 0.4272], ["O", 0.0747, 0.8353, 0.1015], ["O", 0.3987, 0.2364, 0.4684], ["O", 0.7076, 0.0727, 0.9878], ["O", 0.0626, 0.4147, 0.324], ["Zr", 0.4976, 0.9532, 0.6428], ["O", 0.8485, 0.1709, 0.7681], ["O", 0.705, 0.0658, 0.2658], ["Mg", 0.3399, 0.4539, 0.7867], ["O", 0.3985, 0.4208, 0.9514], ["O", 0.5376, 0.4651, 0.349], ["Mg", 0.8353, 0.198, 0.959], ["O", 0.127, 0.092, 0.7037], ["O", 0.5561, 0.396, 0.6183], ["O", 0.8195, 0.7181, 0.9419], ["Mg", 0.8676, 0.6915, 0.4325], ["O", 0.875, 0.7398, 0.6327], ["Zr", 0.7875, 0.2343, 0.273], ["Mg", 0.2413, 0.974, 0.7563], ["O", 0.7086, 0.5985, 0.4985]]}, "run_times": ["r²SCAN and HSE06 on the channel's crystal in our DFT code (4 atoms): 11 s on 16 vCPUs (Intel Xeon).", "melt, quench and vibrations of the glass with PET-MAD, 6 runs (115 atoms): 1,404 to 2,401 s each on 4 vCPUs (AMD EPYC, Intel Xeon).", "r²SCAN relaxation of the glass in our DFT code, 6 runs (115 atoms): 132 to 711 s each on 16 vCPUs (AMD EPYC, Intel Xeon).", "levels of the glass in our DFT code, once with HSE06 and twice with dielectric-dependent PBE0, 6 runs (115 atoms): 248 to 459 s each on 16 vCPUs (AMD EPYC, Intel Xeon).", "melt and quench of the insulator on the channel with PET-MAD, 10 runs (299 atoms): 1,147 to 2,845 s each on 16 vCPUs (AMD EPYC).", "r²SCAN relaxation of the stack in our DFT code, 10 runs (389 atoms): 342 to 2,267 s each on 16 vCPUs (AMD EPYC, Intel Xeon)."]}